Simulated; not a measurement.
{"formula": "LaPuS3", "space_group": "Pnma", "property": "magnetic ordering temperature, exchange couplings and magnons", "method": {"name": "r²SCAN fit to collinear orders' energies, with a classical Monte Carlo", "program": "The DFT code and UppASD 6.0.2", "known_error": "Our tests had too few crystals with such spins to give its error."}, "notes": ["These values belong to the calculated collinear order, which may well not be the real one, and another order would have others.", "The couplings are from the energies of collinear orders, with the relaxed crystal held. 14 runs were made, in cells of up to 40 atoms. The k-meshes have 24 to 40 points.", "The Curie–Weiss temperature is much rougher than an ordering temperature, and can have the wrong sign where couplings compete.", "With the same couplings, quantum spins S would have mean-field and Curie–Weiss temperatures (S + 1)/S times as large as these classical ones.", "The remaining notes are on the crystal's structure and ground state.", "A partly filled 5f shell has several states in r²SCAN, and a calculation can end in one that is up to 0.1 eV per atom above the lowest, with another gap and another ranking of the magnetic orders.", "r²SCAN puts the filled 5f levels of plutonium too high and the empty ones too low, so the real gap may be much wider than r²SCAN's.", "The ground state's band edges weren't searched for again with spin–orbit coupling, so its gap with that may be too wide. The ground state's two gaps alone don't show whether spin–orbit coupling has inverted the bands.", "With spin–orbit coupling a gap in r²SCAN is usually too narrow, unless the bands are inverted, so it needn't be nearer the real one than the gap without.", "r²SCAN can choose the wrong magnetic order, or give one to a crystal that really has none."], "caution": "Some of these results are doubtful; see the notes after them.", "structure": {"cell": {"a": 7.548, "b": 4.084, "c": 15.669}, "sites": [["La", "4c", 0.1385, 0.25, 0.2023], ["Pu", "4c", 0.2688, 0.25, 0.9571], ["S", "4c", 0.011, 0.25, 0.3935], ["S", "4c", 0.1533, 0.25, 0.7835], ["S", "4c", 0.3747, 0.25, 0.5635]], "relaxed_in": "r²SCAN", "starting_structure": "a calculated one from the Alexandria database"}, "values": {"neel_temperature_K": null}, "ground_state": {"method": "r²SCAN", "program": "dft", "energy_above_hull_meV_per_atom": 0, "magnetic_order": "antiferromagnetic"}, "notes_on_the_results": {"notes": ["Because of the f moments of Pu, none of the figures below is given as a value.", "They are fitted to E = −Σ J e·e over pairs of unit vectors, so a positive J favours parallel spins. There are 6 couplings, out to 8.1 Å, which take in those of longer bonds. Of the couplings, 2 are too small to tell from none, and taken as none. The fit has no separate term for 2 bonds within that reach, the shortest at 7.18 Å, so their couplings are either missing or taken in by others. The model lacks a coupling between spins two steps apart along a row of neighbours, at 8.2 Å, which no order in a merely doubled cell can show. The fit misses the energies by 0.26 meV per spin, where those energies span 12 meV per spin. So large a misfit could hide weak couplings that matter, so the results are rough. The spins are Pu 5.0 μB, by the orders' net moments. Spin–orbit coupling is left out, and the functional describes the f moments of Pu badly, so what follows may be far from the truth. One of the orders lies 3.2 meV per spin below the calculated order.", "The chief couplings in meV, each with the first atom's number of such neighbours and how their spins lie: Pu–Pu +3.57 (2 at 4.08 Å, parallel), +2.53 (2 at 4.26 Å, parallel), +1.41 (2 at 4.74 Å, opposed), +0.11 (4 at 8.10 Å, half opposed).", "All of one atom's couplings add up to: Pu +9.39 meV. In such a sum each counts as positive where it favours this order. In the model, parallel spins lie 3.0 meV per spin below this order, with the structure held.", "Cooled in UppASD, the model ends in another collinear order, 3.0 meV per spin below this order. That gain is 39.2% of the cooled state's energy. In that state the Pu–Pu pairs at 4.74 Å that are opposed in this order have a mean cosine of +1.00, and the Pu–Pu pairs at 8.10 Å that are opposed in this order have a mean cosine of +1.00.", "In a classical Monte Carlo (UppASD) the cooled state orders at 35 K, against 60 K in mean field. That state isn't the collinear order that was calculated. The Curie–Weiss temperature is +60 K for these classical spins.", "The remaining notes are on the crystal's structure and ground state.", "The ground state's moments on plutonium are the spins alone, without the orbital moments that spin–orbit coupling brings. The real moments on plutonium, and their order, may be quite different, or they may vanish."]}, "run_times": {"this_property": ["r²SCAN single point, 11 runs (spin-polarised): from 79 s (20 atoms, 40 k-points) to 12 min (40 atoms, 24 k-points) on 16 vCPUs, summing to 42 min.", "r²SCAN single point, 3 runs (20 atoms, 40 k-points, spin-polarised): 6.7 to 7.8 min each on 4 vCPUs (Intel Xeon), summing to 22 min.", "UppASD, classical Heisenberg Monte Carlo temperature scan with the model's ground state (8 spins and 40 couplings per cell, supercells of some thousands of spins): 29 s on 16 vCPUs (Intel Xeon).", "Together these used 13 vCPU-hours."]}}